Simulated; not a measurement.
{"formula": "Cs2ZnCl4", "space_group": "Pnma", "property": "orbital make-up of the electronic states", "method": {"name": "r²SCAN+rVV10, with Löwdin's projections of the states", "program": "our DFT code", "known_error": "In our tests on 61 crystals, our DFT code and VASP agreed within 0.05 eV on a centre and 1 point on a share nine times in ten, but another choice of orbitals often changes a share by 10 to 60% of itself, and typically moves a centre by 0.1 eV, or by 0.3 for an early metal's d and 0.7 for a metal's p."}, "notes": ["Our DFT code projects the states on free atoms' orbitals, made orthogonal by Löwdin's method, and our own script averages over energy, so counts and shares are approximate.", "A shell's centre is the mean energy of the middle 80% of its filled states, over all its element's atoms, and its marks are the means around their 10% and 90% points. Its count includes its share of the bonds, so a formally empty shell has one too.", "In our tests against measurement (in arXiv:1505.05245 and arXiv:2007.11150), r²SCAN put the d states of Zn and Cd 1.6 to 3.2 eV too high.", "Energies are from the valence-band top, and states are counted down to −17 eV. A shell may have gaps between its marks, so its centre is a mean and needn't be a level. Weight in a distant band can pull a mark far out, and the centre too.", "The shares of the highest filled and the lowest empty state are means over any states that are degenerate with them. Those within 0.3 eV can differ, since a flatter band nearby can outweigh that state.", "The empty d shell of Cs isn't projected on, so the other atoms' shares take in part of that weight.", "These states are calculated without spin–orbit coupling, which would split Cs 5p.", "The remaining notes are on the crystal's structure and ground state.", "The gap of a halide in r²SCAN+rVV10 is typically 25 to 35% too narrow, by our tests."], "caution": "Some of these results are doubtful; see the notes after them.", "values": {"filled_shells": {"Cs 5p": {"electrons_per_atom": 6.0, "centre_eV": -5.99, "lower_mark_eV": -6.2, "upper_mark_eV": -5.6}, "Zn 3d": {"electrons_per_atom": 10.0, "centre_eV": -4.69, "lower_mark_eV": -4.8, "upper_mark_eV": -3.4}, "Cl 3p": {"electrons_per_atom": 5.7, "centre_eV": -1.03, "lower_mark_eV": -3.0, "upper_mark_eV": -0.3}}, "shares_within_0.3_eV_of_the_valence_band_top_percent": {"Cl 3p": 93, "Zn 3d": 5, "the rest": 2}, "shares_within_0.3_eV_of_the_conduction_band_bottom_percent": {"Cl 3p": 8, "the rest": 92}, "shares_of_the_highest_filled_state_percent": {"Cl 3p": 93, "Zn 3d": 6, "the rest": 1}, "shares_of_the_lowest_empty_state_percent": {"Cl 3p": 6, "the rest": 94}}, "structure": {"cell": {"a": 9.736, "b": 7.266, "c": 12.682}, "sites": [["Cs", "4c", 0.0255, 0.25, 0.1695], ["Cs", "4c", 0.3592, 0.25, 0.8978], ["Zn", "4c", 0.2613, 0.25, 0.5793], ["Cl", "4c", 0.1891, 0.25, 0.41], ["Cl", "4c", 0.4914, 0.25, 0.6046], ["Cl", "8d", 0.1699, -0.0028, 0.6544]], "relaxed_in": "r²SCAN+rVV10", "starting_structure": "a calculated one from the Materials Project"}, "ground_state": {"method": "r²SCAN+rVV10", "program": "our DFT code", "energy_above_hull_meV_per_atom": 0, "magnetic_order": "none"}, "notes_on_the_results": {"notes": ["The highest energy at which Cs 5p holds most of the states is −5.76 eV, and the next band begins 0.95 eV above that.", "The rest of the states lies in shells that aren't named, such as most elements' outer s, or in no orbital, as between the atoms. At the conduction-band bottom it is so large that the named shells are a poor description. Most metals' empty p shells aren't projected on, so their neighbours' counts and shares take in part of that weight.", "The remaining notes are on the crystal's structure and ground state.", "Learned potentials relaxed some other structures of this formula and put them higher, and DFT didn't calculate them, so one may still be lower."]}, "run_times": {"this_property": ["Our DFT code, r²SCAN+rVV10 single point with density of states (28 atoms, 36 k-points, 240-point k-mesh for the density of states): 2.7 min on 16 vCPUs (AMD EPYC)."]}}